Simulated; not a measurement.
{"material": "amorphous SiO₂/largely crystalline HfO₂ with an oxide layer of 50% Ga and 50% V", "family": "dipole layers between amorphous silica and largely crystalline hafnia", "design": {"dopant": "V", "codopant": "Ga", "share": 50}, "added_cations_1e14_per_cm2": {"Ga": 3.63, "V": 3.63}, "method": "Learned potentials made this structure. NEP89 quenched the two films, and PET-MAD relaxed them, and then, with every mass set to 25 u, melted the middle of the stack at 5000 K, held it at 3200 K for 4.5 ps, cooled it to 1400 K in 9 ps and then to 100 K, and relaxed it. r²SCAN at 500 eV (PAW, Γ point, dipole correction) then relaxed it for up to 12 steps, towards 0.12 eV/Å. Atoms tagged 0 stayed where the potentials put them, and those tagged 2 moved as one body. The undoped stacks' and crystalline oxides' values were calculated beforehand in the DFT code, with the same PAW files. A threshold shift is the vacuum step of a blank, which is the same stack with a layer of HfO₂, less this stack's.", "check_against_measurements": "This method missed its check: for six elements, differences between mean shifts were 0.32 V off, where 0.25 was allowed and predicting no change gives 0.44. That supports a large change's direction, and not its size. The other quantities are unchecked. No measured shift was compared for Ga. No measured shift was compared for V.", "limits": "There is no silicon channel, gate metal or fixed charge, and the layer was put at the interface by hand. The potentials have no explicit long-range electrostatics. PET-MAD's energies favour large dipoles more than r²SCAN's do, so it probably exaggerates differences between layers. The slab's free faces can set its gap. The melt's height is fixed by an assumed volume for each oxide, which the added thickness mostly repeats.", "note": "This is one small glass. Its step scatters from glass to glass by 0.6 to 1.2 V, depending on the layer, so only the mean of many is a prediction. A state's shares are as the DFT code divides it among the atoms, and another division would give other shares.", "zero_of_the_shifts": "The blank only adds HfO₂ to HfO₂, which should shift nothing, yet its vacuum step lies 0.26 ± 0.05 V from that of the stack with no layer, for an unknown cause. So the zero of these shifts is unsure by about that much, and those from the blank were mostly more negative than the measured ones. This layer's mean shift is negative from the blank and positive from the stack with no layer, so the calculation doesn't show which way it moves a threshold.", "threshold_shift_of_all_cells_V": {"mean": -0.063, "standard_error": 0.073, "cells": 124, "mean_from_the_stack_with_no_layer": 0.216}, "r2SCAN": {"vacuum_step_hafnia_less_silica_eV": -1.069, "slab_gap_eV": 1.81, "highest_filled_state_shares": {"O": 0.95, "Si": 0.01, "Hf": 0.04, "Ga": 0.0, "V": 0.0}, "lowest_empty_state_shares": {"O": 0.29, "Si": 0.02, "Hf": 0.0, "Ga": 0.0, "V": 0.69}, "threshold_shift_V": -0.708, "largest_force_left_eV_per_angstrom": 0.08, "dopants": {"Ga": {"effective_coordination_number": 3.77, "oxygen_bond_angstrom": 1.851, "share_of_its_oxygens_on_Si": 0.36, "share_of_its_oxygens_on_Hf": 0.5}, "V": {"effective_coordination_number": 3.87, "oxygen_bond_angstrom": 1.705, "share_of_its_oxygens_on_Si": 0.44, "share_of_its_oxygens_on_Hf": 0.31}}, "Si_O_Si_bridges": 39, "oxygens_on_one_Si": 18, "O_O_bonds": 0}, "structure_from_the_learned_potentials": {"cell_angstrom": [10.5, 10.5, 30.0], "elements": "O O Si O Si Si Si O O O O Si O O O O O O O Si O Si O Si O Si Si O O Si O Si O O O O O Si O O Si O Si Si O O Si O O O O Si Si O O O Si O Si O O O O O O O O Si O Si Si O O O O O Hf O O Hf Hf Hf O O Hf O O O O O Hf O O Hf Hf Hf Hf O O O O O Hf O Hf O O O Hf O O O O O O O Hf Hf Hf Hf Hf O Hf Hf O O O O O O Hf O O Hf O O O Hf O O Hf O O O O Ga Ga O O O O O O Ga O O V O O O Ga O V O O O V V", "tags": "101011100100100101101010100100100100001110111010000001001110011101100010112121111111211222211212121111211221211222221111112121111111211112211111111111111111111111111111", "positions_angstrom": [[3.635, 1.267, 10.127], [4.858, 1.587, 7.775], [5.014, 6.949, 9.604], [4.294, 5.002, 6.853], [0.734, 3.628, 11.61], [2.716, 1.145, 11.435], [3.507, 5.837, 18.404], [9.667, 4.363, 6.258], [8.791, 8.791, 8.401], [4.664, 7.814, 15.19], [9.619, 6.216, 7.921], [8.195, 3.984, 6.879], [8.347, 8.608, 13.767], [8.882, 0.385, 5.306], [7.023, 5.058, 6.522], [8.143, 5.172, 10.636], [2.601, 3.229, 6.042], [2.57, 2.32, 15.02], [7.945, 2.481, 10.832], [2.325, 1.642, 6.143], [7.69, 9.762, 20.227], [7.65, 1.052, 6.152], [5.637, 8.385, 12.789], [9.894, 7.629, 8.658], [1.904, 10.179, 11.35], [5.708, 5.776, 7.11], [1.197, 8.036, 6.382], [9.291, 6.347, 12.642], [0.794, 8.129, 7.979], [0.125, 5.529, 6.827], [5.544, 8.349, 10.21], [8.999, 10.402, 8.407], [2.305, 1.253, 7.746], [7.701, 7.746, 11.214], [0.942, 1.291, 5.4], [7.701, 0.554, 7.704], [5.988, 5.991, 8.698], [3.509, 1.893, 8.652], [6.971, 10.32, 11.383], [9.842, 9.946, 15.567], [4.487, 7.618, 13.639], [0.524, 9.231, 5.529], [6.488, 8.754, 11.458], [2.906, 0.936, 14.344], [10.322, 3.593, 12.9], [8.339, 3.732, 8.475], [9.56, 7.565, 13.663], [3.242, 3.494, 8.662], [4.696, 9.592, 7.218], [5.389, 7.23, 6.449], [7.774, 2.646, 6.1], [4.857, 0.524, 6.517], [4.173, 8.086, 7.126], [4.287, 6.003, 10.675], [3.883, 7.493, 8.62], [3.593, 0.827, 5.534], [8.669, 3.752, 10.052], [3.815, 10.48, 15.305], [8.774, 6.57, 11.141], [1.544, 5.079, 7.487], [6.196, 0.616, 5.619], [10.286, 3.727, 10.278], [1.82, 4.859, 11.737], [9.965, 7.197, 10.214], [0.556, 6.672, 5.761], [9.131, 0.364, 9.981], [4.218, 6.044, 13.327], [10.387, 0.167, 5.886], [2.803, 8.039, 6.266], [2.924, 4.26, 7.257], [8.204, 0.902, 11.23], [10.269, 0.291, 7.497], [5.056, 2.782, 21.308], [8.496, 1.052, 21.868], [6.106, 4.512, 22.87], [6.961, 0.79, 14.784], [1.831, 6.258, 23.847], [5.053, 6.29, 21.51], [3.662, 2.824, 18.817], [1.331, 6.26, 20.27], [0.581, 6.462, 16.624], [5.824, 9.607, 18.923], [4.818, 2.134, 16.689], [8.55, 8.039, 21.867], [9.516, 1.009, 23.624], [7.441, 2.756, 20.253], [7.579, 6.354, 20.363], [6.105, 1.011, 22.877], [8.302, 2.759, 23.971], [3.161, 8.01, 23.808], [6.994, 6.264, 22.252], [3.463, 5.189, 19.884], [9.329, 2.938, 18.701], [1.832, 9.755, 23.85], [4.045, 7.994, 21.974], [6.995, 2.76, 22.252], [1.731, 2.486, 19.887], [8.3, 6.254, 23.967], [2.898, 7.868, 20.285], [9.648, 2.159, 15.388], [0.294, 1.034, 20.137], [5.663, 9.627, 16.929], [9.518, 4.51, 23.612], [7.09, 7.959, 18.498], [5.653, 2.838, 18.485], [3.157, 1.007, 23.798], [0.08, 2.752, 22.908], [0.974, 4.26, 20.343], [6.995, 9.761, 22.255], [8.525, 4.461, 21.813], [2.521, 6.172, 22.019], [8.3, 9.755, 23.977], [0.079, 6.257, 22.911], [0.079, 9.755, 22.92], [6.104, 8.011, 22.878], [0.792, 4.505, 24.684], [4.094, 4.542, 21.92], [4.039, 1.038, 21.952], [3.657, 8.754, 16.626], [8.444, 4.56, 19.742], [10.265, 3.159, 16.9], [6.56, 4.762, 18.777], [9.517, 8.01, 23.62], [8.842, 7.864, 19.76], [3.159, 4.511, 23.796], [4.53, 7.09, 18.052], [1.549, 10.496, 14.054], [2.652, 9.728, 22.02], [9.17, 4.917, 16.697], [3.917, 4.837, 17.2], [2.971, 3.121, 16.84], [5.132, 9.702, 21.12], [0.791, 1.01, 24.694], [8.799, 1.157, 19.799], [3.735, 9.557, 18.542], [0.269, 8.415, 12.841], [0.361, 8.272, 20.176], [1.83, 2.756, 23.845], [0.79, 8.004, 24.692], [6.334, 1.009, 18.806], [2.011, 9.606, 19.807], [6.647, 5.848, 16.142], [2.006, 7.754, 16.158], [2.64, 2.766, 21.94], [1.93, 6.333, 18.316], [9.044, 2.696, 13.762], [8.393, 10.308, 14.397], [1.241, 4.499, 16.421], [10.148, 6.918, 14.972], [4.238, 3.656, 12.031], [7.769, 3.962, 14.272], [9.073, 0.029, 18.096], [1.581, 2.256, 11.442], [5.601, 0.648, 15.913], [8.831, 1.007, 12.787], [9.816, 7.931, 17.603], [3.579, 5.081, 11.971], [3.055, 8.338, 13.111], [9.85, 6.022, 19.407], [7.09, 3.18, 16.832], [6.285, 6.419, 17.867], [1.378, 2.31, 17.823], [10.162, 9.603, 17.194], [2.96, 0.861, 20.248], [3.544, 1.049, 12.836], [1.236, 9.877, 17.822], [7.615, 4.466, 15.906], [1.69, 9.302, 12.824]]}, "structure_after_r2SCAN": {"cell_angstrom": [10.5, 10.5, 30.0], "elements": "O O Si O Si Si Si O O O O Si O O O O O O O Si O Si O Si O Si Si O O Si O Si O O O O O Si O O Si O Si Si O O Si O O O O Si Si O O O Si O Si O O O O O O O O Si O Si Si O O O O O Hf O O Hf Hf Hf O O Hf O O O O O Hf O O Hf Hf Hf Hf O O O O O Hf O Hf O O O Hf O O O O O O O Hf Hf Hf Hf Hf O Hf Hf O O O O O O Hf O O Hf O O O Hf O O Hf O O O O Ga Ga O O O O O O Ga O O V O O O Ga O V O O O V V", "tags": "101011100100100101101010100100100100001110111010000001001110011101100010112121111111211222211212121111211221211222221111112121111111211112211111111111111111111111111111", "positions_angstrom": [[3.711, 1.277, 10.118], [4.858, 1.587, 7.775], [5.053, 6.997, 9.594], [4.294, 5.002, 6.853], [0.815, 3.654, 11.559], [2.815, 1.19, 11.442], [3.719, 5.958, 18.402], [9.667, 4.363, 6.258], [8.791, 8.791, 8.401], [4.84, 7.891, 15.188], [9.619, 6.216, 7.921], [8.195, 3.984, 6.879], [8.462, 8.653, 13.804], [8.882, 0.385, 5.306], [7.023, 5.058, 6.522], [8.228, 5.18, 10.66], [2.601, 3.229, 6.042], [2.71, 2.396, 15.023], [8.009, 2.495, 10.831], [2.325, 1.642, 6.143], [7.856, 9.922, 20.249], [7.65, 1.052, 6.152], [5.695, 8.342, 12.733], [9.894, 7.629, 8.658], [2.033, 10.215, 11.376], [5.708, 5.776, 7.11], [1.197, 8.036, 6.382], [9.398, 6.402, 12.656], [0.794, 8.129, 7.979], [0.125, 5.529, 6.827], [5.645, 8.401, 10.137], [8.999, 10.402, 8.407], [2.305, 1.253, 7.746], [7.765, 7.749, 11.212], [0.942, 1.291, 5.4], [7.701, 0.554, 7.704], [5.988, 5.991, 8.698], [3.509, 1.893, 8.652], [7.05, 10.331, 11.415], [9.998, 10.047, 15.584], [4.577, 7.628, 13.66], [0.524, 9.231, 5.529], [6.558, 8.765, 11.431], [3.06, 1.015, 14.347], [10.418, 3.63, 12.855], [8.339, 3.732, 8.475], [9.682, 7.625, 13.667], [3.242, 3.494, 8.662], [4.696, 9.592, 7.218], [5.389, 7.23, 6.449], [7.774, 2.646, 6.1], [4.857, 0.524, 6.517], [4.173, 8.086, 7.126], [4.364, 6.121, 10.745], [3.883, 7.493, 8.62], [3.593, 0.827, 5.534], [8.726, 3.761, 10.045], [4.004, 10.581, 15.289], [8.849, 6.584, 11.162], [1.544, 5.079, 7.487], [6.196, 0.616, 5.619], [10.351, 3.725, 10.232], [1.911, 4.882, 11.678], [10.018, 7.207, 10.209], [0.556, 6.672, 5.761], [9.166, 0.37, 9.971], [4.232, 6.054, 13.392], [10.387, 0.167, 5.886], [2.803, 8.039, 6.266], [2.924, 4.26, 7.257], [8.277, 0.922, 11.244], [10.269, 0.291, 7.497], [5.233, 2.937, 21.327], [8.668, 1.226, 21.864], [6.282, 4.673, 22.874], [7.153, 0.9, 14.774], [2.007, 6.42, 23.851], [5.235, 6.45, 21.529], [3.87, 2.955, 18.797], [1.531, 6.422, 20.267], [0.797, 6.571, 16.608], [6.038, 9.78, 18.91], [5.009, 2.259, 16.666], [8.734, 8.201, 21.872], [9.692, 1.171, 23.629], [7.595, 2.933, 20.244], [7.756, 6.514, 20.368], [6.28, 1.173, 22.882], [8.478, 2.921, 23.976], [3.337, 8.171, 23.812], [7.17, 6.426, 22.256], [3.686, 5.33, 19.887], [9.486, 3.086, 18.674], [2.007, 9.917, 23.855], [4.232, 8.155, 21.989], [7.171, 2.922, 22.256], [1.934, 2.641, 19.886], [8.476, 6.415, 23.971], [3.113, 8.012, 20.271], [9.813, 2.278, 15.397], [0.452, 1.241, 20.134], [5.878, 9.751, 16.912], [9.694, 4.671, 23.616], [7.298, 8.121, 18.492], [5.861, 3.006, 18.449], [3.333, 1.169, 23.802], [0.256, 2.913, 22.913], [1.179, 4.422, 20.324], [7.17, 9.923, 22.259], [8.701, 4.617, 21.816], [2.706, 6.337, 22.024], [8.476, 9.917, 23.982], [0.255, 6.419, 22.915], [0.254, 9.917, 22.924], [6.28, 8.173, 22.883], [0.967, 4.666, 24.689], [4.275, 4.701, 21.934], [4.218, 1.199, 21.961], [3.861, 8.867, 16.632], [8.632, 4.72, 19.742], [10.458, 3.288, 16.891], [6.778, 4.938, 18.734], [9.692, 8.171, 23.625], [9.034, 8.023, 19.776], [3.335, 4.673, 23.801], [4.728, 7.219, 18.022], [1.712, 10.557, 14.067], [2.836, 9.876, 22.023], [9.378, 5.047, 16.679], [4.132, 4.948, 17.206], [3.162, 3.239, 16.833], [5.316, 9.87, 21.122], [0.967, 1.171, 24.698], [8.97, 1.323, 19.798], [3.954, 9.705, 18.531], [0.353, 8.513, 12.826], [0.565, 8.429, 20.17], [2.006, 2.918, 23.849], [0.966, 8.166, 24.696], [6.564, 1.176, 18.755], [2.239, 9.742, 19.799], [6.884, 6.03, 16.11], [2.21, 7.871, 16.154], [2.818, 2.924, 21.945], [2.138, 6.445, 18.308], [9.163, 2.751, 13.771], [8.547, 10.358, 14.413], [1.451, 4.615, 16.404], [10.355, 7.009, 14.951], [4.353, 3.719, 11.991], [7.963, 4.103, 14.252], [9.278, 0.07, 18.171], [1.671, 2.286, 11.406], [5.788, 0.776, 15.901], [8.956, 1.043, 12.772], [10.037, 8.025, 17.596], [3.651, 5.128, 11.981], [3.154, 8.378, 13.156], [10.038, 6.181, 19.44], [7.262, 3.342, 16.791], [6.497, 6.592, 17.836], [1.567, 2.452, 17.827], [10.361, 9.697, 17.208], [3.14, 1.01, 20.251], [3.663, 1.142, 12.826], [1.441, 10.003, 17.804], [7.82, 4.624, 15.88], [1.803, 9.349, 12.85]]}, "run_times": ["melt and quench of 2 cells with the learned potential PET-MAD, 64 runs (168 atoms): 2,579 to 6,578 s each on 4 vCPUs (AMD EPYC, Intel Xeon).", "r²SCAN relaxation, 128 runs (168 atoms): 126 to 1,663 s each on 16 vCPUs (AMD EPYC, Intel Xeon).", "HSE06 single point, 4 runs (168 atoms): 616 to 1,709 s each on 16 vCPUs (AMD EPYC, Intel Xeon)."]}